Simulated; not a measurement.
{"subject": "BP with C on 3.12% of the B sites (1.3×10²¹ cm⁻³)", "series": ["Dopants on 3.12% of the B sites of BP (1.3×10²¹ cm⁻³)", "C on B in BP"], "host": {"name": "BP", "space_group": "F-43m", "conventional_vectors_ang": {"a": [4.536, 0.0, 0.0], "b": [0.0, 4.536, 0.0], "c": [0.0, 0.0, 4.536]}, "about": "Its lattice was relaxed beforehand in our DFT code, with r²SCAN.", "conduction_edge_at": "0.82 of the way from Γ to X", "valence_edge_at": "Γ"}, "cell": {"about": "One neutral dopant in a periodic cell with the undoped lattice, so the dopants form an ordered array, all of them substitutional, with no pairs, clusters or compensating defects. It doesn't show whether so much can be dissolved, or how much of it would be active in a real sample. In particular, one neutral dopant can't form a negative DX centre by taking another's electron.", "formula": "B31P32C", "nearest_dopants_apart_ang": 9.1, "vectors_ang": [[9.072, 0.0, 0.0], [0.0, 9.072, 0.0], [0.0, 0.0, 9.072]]}, "structure": {"method": "r²SCAN in VASP 6.6.1 (our patched build), on a k-mesh of 3×3×3, through Γ, with our own optimiser. PBEsol first relaxed 6 starts with no symmetry in a cell of 64 atoms: the dopant on its site, with its neighbours moved out or in, with a bond broken in either of two ways, and shaken. r²SCAN then relaxed the lowest few there, each with the symmetry that it nearly had, and the best once more with no symmetry and a bond stretched. A form with less symmetry is taken only if it's lower by about 0.03 eV. In r²SCAN, a dopant whose valence differs from the replaced atom's began with a moment, and unless one is given lost it, or was lower without it. A hybrid's own relaxation, which wasn't run, might trap a carrier that this leaves free. On a k-mesh of 6×6×6, shifted off Γ, the best form's forces were large, so it was relaxed again there.", "site": "B site, beside 4 P", "point_group": "-43m", "keeps_the_site's_symmetry": true, "dopant's_move_ang": 0.0, "bonds_ang": ["P 1.939", "P 1.939", "P 1.939", "P 1.939"], "the_replaced_atom's_bonds_ang": ["P 1.964", "P 1.964", "P 1.964", "P 1.964"], "atoms_near_the_dopant_ang": ["C 0.000 0.000 0.000", "P -1.119 1.119 -1.119", "P -1.119 -1.119 1.119", "P 1.119 1.119 1.119", "P 1.119 -1.119 -1.119", "B -0.011 2.257 2.257", "B 0.011 2.257 -2.257", "B 0.011 -2.257 2.257", "B -0.011 -2.257 -2.257", "B 2.257 -0.011 2.257", "B 2.257 0.011 -2.257", "B 2.257 2.257 -0.011", "B 2.257 -2.257 0.011", "B -2.257 0.011 2.257", "B -2.257 -0.011 -2.257", "B -2.257 2.257 0.011", "B -2.257 -2.257 -0.011", "P -1.135 1.135 3.404", "P -1.135 3.404 1.136", "P -1.135 -3.404 -1.136", "P -1.135 -1.136 -3.404", "P 1.135 1.135 -3.404", "P 1.135 3.404 -1.136", "P 1.135 -3.404 1.136", "P 1.135 -1.136 3.404", "P 3.404 1.135 -1.136", "P 3.404 -1.136 1.136", "P -3.404 1.135 1.136", "P -3.404 -1.136 -1.136"]}, "lattice_strain": {"method": "r²SCAN in VASP 6.6.1 (our patched build): the doped cell's stress, less the undoped cell's and corrected for the plane waves' cutoff and the forces left on its atoms, over the host's stiffness. This is the strain that would free the cell, to first order, averaged over the dopant's orientations. It includes the free carriers' own effect. The bands below are at the undoped lattice, and the gap's further change is the undoped host's under this strain, in r²SCAN.", "known_error": "Against measured lattices, for 17 dopants in Si, Ge, diamond, GaAs, GaSb and two oxides, the median error in the strain over the dopants' density was 0.25 Å³, or 9%, with every sign right, which passed our check. In those oxides, Nb's in SrTiO₃ was 1% too large, and Sn's in In₂O₃ 37% too small. It has no layered host.", "mean_linear_strain_percent": -0.213, "linear_strain_over_the_dopants'_density_ang3": -1.59, "gap's_further_change_eV": -0.009}, "bands": {"method": "Each method is a self-consistent run in VASP 6.6.1 (our patched build) on the structure above, with a Gaussian smearing of 0.08 eV and no spin–orbit coupling. Our own script unfolds its orbitals by projecting them on the host's Bloch states. A doped cell's band edge is where most of the weight of the host's edge state has gone, so the dopant's own states may lie in the gap beyond it. Where the dopant splits degenerate states, an edge or valley is the mean of those that fold onto one k-point of the cell. Changes are from the same cell with no dopant, and an edge's own shift is against the mean potential at the cores of the host's atoms beyond the dopant's neighbours. A share on an atom is that of the weight within all the atoms' spheres. Carriers count as free where over half of their orbital (or 35%, if that gives a whole number of them) lies on the host's few states nearest the edge, or nearly all on its nearest dozen, and the edge itself holds some. Two filled orbitals that share one such state evenly count as one. The plane waves reach 430 eV, with the PAW files B_GW, C_GW and P_GW. The undoped host's Fermi surface for that many carriers comes from fine k-meshes of its primitive cell, in the same method, at 0 K, and gives the rigid bands' values. The unfolded band's shift and slope at 4 pairs of k-points then give the values with the dopant, and those with the same carriers in a uniform background in its place. Those points lie away from the array's Bragg planes, on HSE06's surface for the nearest of 0.5, 1, 2 or 3 carriers in the cell. An ordered array also slows an orbital just by mixing in the host's states that it folds nearby, as a random alloy wouldn't. So the slope is divided by that which the same mixture of up to 14 of the nearest would have in the rigid bands. The Fermi level and the edges keep the array's repulsion between those states, except among nearly level ones, whose mean is taken. The optical mass is ne²/ε₀ωp², with ωp unscreened, so a measured plasma edge lies lower by about √ε∞. It has no enhancement by phonons. None of these functionals has the carriers' dynamical screening, which narrows a real doped crystal's gap, and only the hybrid has part of their exchange. The array folds host states near the conduction edge onto each other, and the dopant's self-consistent potential mixes them. The scattering potential is the root-mean-square matrix element between those that first become nearly level, about 0.04 eV from the edge and 0.69 Å⁻¹ apart, times the cell's volume. Where a second band is nearly level at the same wavevector, the mean includes the element with it too, which may be zero by symmetry. In the Born approximation the rate of scattering between them goes as its square. It isn't a mobility, and says nothing of scattering between other states. It's left out where the dopant mixes them strongly with further levels.", "known_error": "The masses missed our check against measured plasma energies: for 10 pairs of host and dopant, HSE06's median error was 32%, and the meta-GGAs' 19 to 34%. In HSE06, Mo in In₂O₃ got no mass, and counts as a miss. P in Ge was within 1%, Sn in In₂O₃ about 10% too light, C in GaAs 45% too heavy, and Nb in SrTiO₃ 65% too light. Two labs' masses for Al in ZnO themselves differ by a factor of 1.8. The rise of the absorption edge, or of the Fermi level over the valence edge, missed our check: for 10 donors in oxides and GaN, HSE06's was always above the measured one, by a median of 0.24 eV, or 82%, and the meta-GGAs' by 0.23 to 0.29 eV. It had the right order in 39 of the 41 pairs of one lab's samples that differ by over 0.05 eV. The gap's narrowing by carriers missed our check: for Si in β-Ga₂O₃ and Zn in GaAs, HSE06 gave only about 12% of that inferred from measurements, and the meta-GGAs about 5%. In our tests on F in ZnO and Al in Si, a cutoff of 620 eV with finer grids moved the meta-GGAs' change of gap, Fermi level and mass by at most 1%. For Al in 54 atoms of Si, a finer k-mesh moved HSE06's by 3%, 1% and under 1%. The array's shape matters. For 147 dopants in two shapes of cell, scaled to one concentration, r²SCAN's change of gap differed by a median of 0.012 eV (28% of it), and for one in ten by over 0.04 eV, or more than its own size. Between two shapes of cell, for 120 donors and acceptors in r²SCAN, the dopant's effect on the Fermi level differed by a median of 0.006 eV (2% of its depth), and for one in ten by over 0.04 eV (9%). Its effect on the mass differed by under 4% of the mass for nine in ten.", "HSE06, a screened hybrid": {"k_mesh": "2×2×2, shifted off Γ", "spin": "It was run without spin.", "outcome": "Each dopant gives 1 free electron to the host's conduction band, or 1.3×10²¹ cm⁻³.", "undoped_gap_eV": 1.963, "gap_change_eV": -0.068, "conduction_edge": {"shift_eV": -0.139, "weight_kept_percent": 94, "on_the_dopant_percent": 4.2, "split_between": [{"shift_eV": -0.175, "weight_percent": 78}, {"shift_eV": 0.047, "weight_percent": 15}]}, "valence_edge": {"shift_eV": -0.071, "weight_kept_percent": 99, "on_the_dopant_percent": 1.1}, "free_electrons": {"undoped_in_a_uniform_background": {"gap_change_eV": -0.033, "optical_mass_in_electron_masses": 0.406, "unscreened_plasma_energy_eV": 2.13}, "undoped_with_rigid_bands": {"optical_mass_in_electron_masses": 0.409, "unscreened_plasma_energy_eV": 2.13, "states_at_the_fermi_level_per_eV_cm3": 6.9e+21}}, "band_at_the_fermi_surface": {"slope_over_the_undoped_band's": 0.98, "at_each_pair_of_k_points": [1.01, 0.98, 0.98, 0.98], "with_only_the_seven_nearest_put_down_to_the_array": 0.98, "with_the_array's_own_slowing": 0.79, "weight_kept_percent": 61, "on_the_dopant_percent": 7.5, "mostly_in_its_shell": "s", "on_the_replaced_atom_when_undoped_percent": 1.2}, "scattering_potential_for_electrons_eV_ang3": 54.0, "notes": ["The dopant's effect on the Fermi level's depth is uncertain, as another method's note shows.", "The mass with the dopant is rough, and may change much with the cell, since the band keeps only 61% of its weight at the sampled k-points."]}, "r²SCAN, a meta-GGA": {"k_mesh": "6×6×6, shifted off Γ", "spin": "It was run without spin.", "outcome": "Each dopant gives 1 free electron to the host's conduction band, or 1.3×10²¹ cm⁻³.", "undoped_gap_eV": 1.412, "gap_change_eV": -0.045, "conduction_edge": {"shift_eV": -0.122, "weight_kept_percent": 94, "on_the_dopant_percent": 4.1, "split_between": [{"shift_eV": -0.154, "weight_percent": 79}, {"shift_eV": 0.042, "weight_percent": 15}]}, "valence_edge": {"shift_eV": -0.077, "weight_kept_percent": 98, "on_the_dopant_percent": 1.1}, "free_electrons": {"undoped_in_a_uniform_background": {"gap_change_eV": -0.01, "optical_mass_in_electron_masses": 0.412, "unscreened_plasma_energy_eV": 2.12}, "undoped_with_rigid_bands": {"optical_mass_in_electron_masses": 0.412, "unscreened_plasma_energy_eV": 2.12, "states_at_the_fermi_level_per_eV_cm3": 6.9e+21}, "rigid_bands'_change_with_spin_orbit_coupling": {"fermi_level's_depth_eV": 0.0, "optical_mass_percent": 0}}, "band_at_the_fermi_surface": {"slope_over_the_undoped_band's": 0.96, "at_each_pair_of_k_points": [0.96, 0.95, 0.95, 0.96], "with_only_the_seven_nearest_put_down_to_the_array": 0.96, "with_the_array's_own_slowing": 0.81, "weight_kept_percent": 64, "on_the_dopant_percent": 7.4, "mostly_in_its_shell": "s", "on_the_replaced_atom_when_undoped_percent": 1.2}, "scattering_potential_for_electrons_eV_ang3": 47.0, "notes": ["The dopant's effect on the Fermi level's depth is uncertain, as another method's note shows.", "The mass with the dopant is rough, and may change much with the cell, since the band keeps only 64% of its weight at the sampled k-points."]}, "TASK, a meta-GGA made for band gaps": {"k_mesh": "6×6×6, shifted off Γ", "spin": "It was run without spin.", "outcome": "Each dopant gives 1 free electron to the host's conduction band, or 1.3×10²¹ cm⁻³.", "undoped_gap_eV": 1.481, "gap_change_eV": -0.056, "conduction_edge": {"shift_eV": -0.142, "weight_kept_percent": 93, "on_the_dopant_percent": 4.2, "split_between": [{"shift_eV": -0.185, "weight_percent": 75}, {"shift_eV": 0.035, "weight_percent": 18}]}, "valence_edge": {"shift_eV": -0.086, "weight_kept_percent": 99, "on_the_dopant_percent": 1.2}, "free_electrons": {"undoped_in_a_uniform_background": {"gap_change_eV": -0.019, "optical_mass_in_electron_masses": 0.385, "unscreened_plasma_energy_eV": 2.19}, "undoped_with_rigid_bands": {"optical_mass_in_electron_masses": 0.385, "unscreened_plasma_energy_eV": 2.19, "states_at_the_fermi_level_per_eV_cm3": 6.4e+21}}, "band_at_the_fermi_surface": {"slope_over_the_undoped_band's": 0.95, "at_each_pair_of_k_points": [0.96, 0.95, 0.95, 0.96], "with_only_the_seven_nearest_put_down_to_the_array": 0.96, "with_the_array's_own_slowing": 0.81, "weight_kept_percent": 61, "on_the_dopant_percent": 7.8, "mostly_in_its_shell": "s", "on_the_replaced_atom_when_undoped_percent": 1.2}, "scattering_potential_for_electrons_eV_ang3": 57.0, "notes": ["The dopant's effect on the Fermi level's depth is uncertain. Against the uniform background it's -0.09 eV by the sampled k-points, but -0.06 eV by the two cells' own k-meshes, of a depth of 0.23 eV.", "The mass with the dopant is rough, and may change much with the cell, since the band keeps only 61% of its weight at the sampled k-points."]}, "LAK, a meta-GGA made for gaps and bonding": {"k_mesh": "6×6×6, shifted off Γ", "spin": "It was run without spin.", "outcome": "Each dopant gives 1 free electron to the host's conduction band, or 1.3×10²¹ cm⁻³.", "undoped_gap_eV": 1.768, "gap_change_eV": -0.052, "conduction_edge": {"shift_eV": -0.13, "weight_kept_percent": 93, "on_the_dopant_percent": 4.2, "split_between": [{"shift_eV": -0.17, "weight_percent": 74}, {"shift_eV": 0.025, "weight_percent": 19}]}, "valence_edge": {"shift_eV": -0.078, "weight_kept_percent": 98, "on_the_dopant_percent": 1.1}, "free_electrons": {"undoped_in_a_uniform_background": {"gap_change_eV": -0.011, "optical_mass_in_electron_masses": 0.415, "unscreened_plasma_energy_eV": 2.11}, "undoped_with_rigid_bands": {"optical_mass_in_electron_masses": 0.415, "unscreened_plasma_energy_eV": 2.11, "states_at_the_fermi_level_per_eV_cm3": 6.9e+21}}, "band_at_the_fermi_surface": {"slope_over_the_undoped_band's": 0.95, "at_each_pair_of_k_points": [0.95, 0.94, 0.94, 0.95], "with_only_the_seven_nearest_put_down_to_the_array": 0.95, "with_the_array's_own_slowing": 0.8, "weight_kept_percent": 60, "on_the_dopant_percent": 7.7, "mostly_in_its_shell": "s", "on_the_replaced_atom_when_undoped_percent": 1.2}, "scattering_potential_for_electrons_eV_ang3": 52.0, "notes": ["The dopant's effect on the Fermi level's depth is uncertain. Against the uniform background it's -0.09 eV by the sampled k-points, but -0.04 eV by the two cells' own k-meshes, of a depth of 0.21 eV.", "The mass with the dopant is rough, and may change much with the cell, since the band keeps only 60% of its weight at the sampled k-points."]}}, "run_times": ["PBEsol relaxation of a doped cell in VASP, 6 runs (64 atoms): 243 to 395 s each on 8 vCPUs (AMD EPYC, Intel Xeon).", "r²SCAN relaxation of a doped cell in VASP, 2 runs (64 atoms): 286 to 425 s each on 16 vCPUs (Intel Xeon).", "r²SCAN relaxation of a doped cell in VASP (64 atoms): 500 s on 32 vCPUs (AMD EPYC).", "r²SCAN bands of the doped cell in VASP, 2 runs (64 atoms): 398 to 496 s each on 16 vCPUs (AMD EPYC, Intel Xeon).", "r²SCAN stress of the doped cell in VASP, 2 runs (64 atoms): 413 to 518 s each on 16 vCPUs (Intel Xeon).", "r²SCAN stress of the undoped cell in VASP (64 atoms): 485 s on 16 vCPUs (Intel Xeon).", "r²SCAN bands of the undoped cell in VASP (64 atoms): 479 s on 16 vCPUs (Intel Xeon).", "r²SCAN bands of the undoped cell with carriers in a uniform background in VASP (64 atoms): 377 s on 16 vCPUs (AMD EPYC).", "TASK bands of the doped cell in VASP (64 atoms): 499 s on 16 vCPUs (AMD EPYC).", "TASK bands of the undoped cell in VASP (64 atoms): 374 s on 16 vCPUs (AMD EPYC).", "TASK bands of the undoped cell with carriers in a uniform background in VASP (64 atoms): 315 s on 16 vCPUs (Intel Xeon).", "LAK bands of the doped cell in VASP (64 atoms): 375 s on 16 vCPUs (AMD EPYC).", "LAK bands of the undoped cell in VASP (64 atoms): 396 s on 16 vCPUs (AMD EPYC).", "LAK bands of the undoped cell with carriers in a uniform background in VASP (64 atoms): 490 s on 16 vCPUs (AMD EPYC).", "HSE06 bands of the doped cell in VASP (64 atoms): 593 s on 32 vCPUs (Intel Xeon).", "HSE06 bands of the undoped cell in VASP (64 atoms): 1,442 s on 32 vCPUs (AMD EPYC).", "HSE06 bands of the undoped cell with carriers in a uniform background in VASP (64 atoms): 822 s on 32 vCPUs (Intel Xeon)."]}